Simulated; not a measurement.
{"formula": "RbI", "space_group": "Fm-3m", "property": "relaxed structure and ground state", "method": {"name": "r²SCAN", "program": "ABINIT 10.8.3", "in_general": "The crystal is relaxed with density functional theory in ABINIT, a plane-wave PAW code, using r²SCAN, a meta-GGA functional, with spin. DFT starts from a learned potential's guess (PET-MAD or PET-OMat) where that lies near the starting structure, and from the starting structure too where the guess goes far. A few collinear magnetic orders are tried wherever a moment survives, and the relaxation keeps the starting symmetry unless such an order lowers it. All this is at 0 K, for perfectly ordered crystals, without zero-point energy, spin–orbit coupling, a Hubbard U or long-range dispersion forces. ABINIT's PAW files are the JTH set, which was made with PBE.", "caveats": ["Spin–orbit coupling, which is left out, may narrow this gap. In our tests on 207 iodides, pooled over methods from PBE and r²SCAN to hybrids and G₀W₀, it took 0.2 eV off the gap in the median, and up to 0.5."]}, "values": {"volume_Å3_per_atom": 50.96, "density_g_per_cm3": 3.46, "formation_energy_eV_per_atom": -1.726, "band_gap_eV": 4.42, "least_direct_gap_eV": 4.42, "magnetic_order": "none"}, "structure": {"cell": {"a": 7.415}, "sites": [["Rb", "4a", 0, 0, 0], ["I", "4b", 0.5, 0.5, 0.5]], "relaxed_in": "r²SCAN", "starting_structure": "a measured one from the Crystallography Open Database", "before_relaxation": {"space_group": "Fm-3m", "cell": {"a": 7.329}, "sites": [["Rb", "4a", 0, 0, 0], ["I", "4b", 0.5, 0.5, 0.5]]}}, "measured": ["Measured at an unlisted temperature: a = 7.342 Å (Wyckoff, Crystal Structures, volume 1, 1963; COD 9008710). The relaxed volume is 3.0% larger.", "The calculation began from the structure of COD 9009738 (the Crystallography Open Database).", "That cell is probably in kX units, and so 0.2% too short, which makes its volume 0.6% too small."], "notes_on_the_results": {"notes": ["Relaxed RbI: space group Fm-3m, 2 atoms in the primitive cell, 50.96 Å³ per atom, 3.46 g/cm³", "Neighbours: Rb has 6 I at 3.71 Å [RbI₆ octahedron]. I has 6 Rb at 3.71 Å.", "Formation energy: −1.726 eV per atom, from bcc Rb (space group Im-3m) and solid I₂ (space group Cmce).", "Magnetism: no moments survive from a start with parallel spins.", "Band gap (r²SCAN): 4.42 eV, direct, at Γ. Spin–orbit coupling, which is left out, may narrow this gap. In our tests on 207 iodides, pooled over methods from PBE and r²SCAN to hybrids and G₀W₀, it took 0.2 eV off the gap in the median, and up to 0.5."]}, "run_times": {"this_calculation": ["ABINIT, r²SCAN single point (2 atoms, 4×4×4 k-mesh, spin-polarised, light settings): 52 s on 16 vCPUs (AMD EPYC).", "The learned potential PET-OMat, finite-difference Hessian to precondition DFT's relaxation, 2 runs (2 atoms): 6 to 10 s each on 4 vCPUs (AMD EPYC).", "ABINIT, r²SCAN relaxation, 2 runs (2 atoms, 3 steps): 1.9 min (4×4×4 k-mesh) and 2.5 min (6×6×6 k-mesh) on 16 vCPUs (AMD EPYC).", "ABINIT, r²SCAN single point with band energies (2 atoms, 5×5×5 k-mesh, bands at 31 k-points): 60 s on 16 vCPUs (AMD EPYC).", "Together these used 1.7 vCPU-hours."]}}